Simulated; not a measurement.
{"formula": "V4Ni2P3", "space_group": "Amm2", "property": "orbital make-up of the electronic states", "method": {"name": "r²SCAN, with Löwdin's projections of the states", "program": "our DFT code", "known_error": "In our tests on 61 crystals, our DFT code and VASP agreed within 0.05 eV on a centre and 1 point on a share nine times in ten, but another choice of orbitals often changes a share by 10 to 60% of itself, and typically moves a centre by 0.1 eV, or by 0.3 for an early metal's d and 0.7 for a metal's p."}, "notes": ["Our DFT code projects the states on free atoms' orbitals, made orthogonal by Löwdin's method, and our own script averages over energy, so counts and shares are approximate.", "A shell's centre is the mean energy of the middle 80% of its filled states, over all its element's atoms, and its marks are the means around their 10% and 90% points. Its count includes its share of the bonds, so a formally empty shell has one too.", "Energies are from the Fermi level, and states are counted down to −12 eV, or −17 for V 3d and P 3p. A shell may have gaps between its marks, so its centre is a mean and needn't be a level. Weight in a distant band can pull a mark far out, and the centre too.", "Densities of states are of both spins, and are converged to about 5%, except beside narrow peaks and in dips. Those at the Fermi level are averaged over about 0.1 eV, so beside a steep edge they take in its tail.", "The rest of the states lies in shells that aren't named, such as most elements' outer s, or in no orbital, as between the atoms. Most metals' empty p shells aren't projected on, so their neighbours' counts and shares take in part of that weight.", "The remaining notes are on the crystal's structure and ground state.", "r²SCAN can give a metal moments that are too large, or that the real one lacks, and can choose the wrong order."], "values": {"filled_shells": {"V 3d": {"electrons_per_atom": 4.1, "centre_eV": -2.32, "lower_mark_eV": -6.0, "upper_mark_eV": -0.4}, "Ni 3d": {"electrons_per_atom": 8.8, "centre_eV": -2.85, "lower_mark_eV": -5.1, "upper_mark_eV": -1.2}, "P 3p": {"electrons_per_atom": 3.8, "centre_eV": -5.47, "lower_mark_eV": -7.4, "upper_mark_eV": -2.8}}, "states_at_the_fermi_level_per_eV_per_atom": 0.45, "mean_states_per_eV_per_atom_in_ranges_from_the_fermi_level": {"−1.5 to 0 eV": 0.7, "−0.3 to 0 eV": 0.55, "0 to 0.3 eV": 0.53, "0 to 1.5 eV": 0.93}, "shares_at_the_fermi_level_percent": {"V 3d": 75, "Ni 3d": 14, "P 3p": 6, "the rest": 5}, "states_at_the_fermi_level_per_eV_per_atom_of_its_element": {"V 3d": 0.76, "Ni 3d": 0.29, "P 3p": 0.074}}, "structure": {"cell": {"a": 3.389, "b": 10.503, "c": 6.044}, "sites": [["V", "2a", 0, 0, 0], ["V", "2b", 0.5, 0, 0.3338], ["V", "4d", 0, 0.1984, 0.377], ["Ni", "4e", 0.5, 0.1305, 0.7073], ["P", "2a", 0, 0, 0.6036], ["P", "4e", 0.5, 0.1693, 0.0724]], "relaxed_in": "r²SCAN", "starting_structure": "a calculated one, made by putting other elements into a structure from the Materials Project or the Crystallography Open Database and relaxing it with the learned potential PET-OMat"}, "ground_state": {"method": "r²SCAN", "program": "our DFT code", "energy_above_hull_meV_per_atom": 12, "magnetic_order": "antiferromagnetic"}, "notes_on_the_results": {"notes": ["Within 1.5 eV of the Fermi level the density of states, per eV and atom and averaged over about 0.1 eV, is highest (1.28) at +1.15 eV. Within 1.5 eV of the Fermi level it is lowest (0.45) at the Fermi level."]}, "run_times": {"this_property": ["Our DFT code, r²SCAN single point with density of states (18 atoms, 7×7×7 k-mesh, 13×13×13 k-mesh for the density of states, spin-polarised): 2.7 min on 16 vCPUs (AMD EPYC)."]}}